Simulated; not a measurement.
{"formula": "LaPt2Cu", "space_group": "R-3m", "property": "plasma frequency and Fermi velocity", "method": {"name": "r²SCAN", "program": "The DFT code and BoltzTraP2 26.3.1", "known_error": "In our tests on 28 metals, its plasma frequencies missed the measured ones by 13% in the median and were mostly too high, most of all in the magnets Fe and FeSn, at 1.7 and 2.6 times the measured."}, "notes": ["BoltzTraP2 interpolated the bands from 280 irreducible k-points. The sums over the Fermi surface are at 300 K, without spin–orbit coupling. The plasma frequency is Drude's, unscreened. All electrons are taken to have one mean free path λ, which isn't calculated. Correlations that make electrons heavier are left out."], "structure": {"cell": {"a": 4.361, "c": 14.733}, "sites": [["La", "3a", 0, 0, 0], ["Pt", "6c", 0, 0, 0.206], ["Cu", "3b", 0, 0, 0.5]], "relaxed_in": "r²SCAN", "starting_structure": "a calculated one from the Alexandria database"}, "values": {"plasma_frequency_eV": 4.76, "rms_fermi_velocity_1e5_m_per_s": 6.49, "resistivity_times_mean_free_path_1e-16_ohm_m2": 14.7, "lowest_plasma_frequency_eV": 3.64, "highest_plasma_frequency_eV": 5.23, "resistivity_times_mean_free_path_along_best_axis_1e-16_ohm_m2": 12.4, "resistivity_times_mean_free_path_along_worst_axis_1e-16_ohm_m2": 23.6}, "ground_state": {"method": "r²SCAN", "program": "dft", "energy_above_hull_meV_per_atom": 101, "magnetic_order": "none"}, "notes_on_the_results": {"notes": ["The plasma frequency is 5.23 eV in the ab plane and 3.64 along c, with a root mean square of 4.76. On their own k-mesh, these sums have 0.42 states per eV and atom at the Fermi level.", "The resistivity times λ is 12.4 × 10⁻¹⁶ Ω m² in the ab plane and 23.6 along c, with a harmonic mean of 14.7.", "The remaining notes are on the crystal's structure and ground state.", "Another structure of this formula, one from Alexandria in space group R-3m too but with its atoms arranged differently, lies 75 meV per atom below the crystal."]}, "run_times": {"this_property": ["r²SCAN single point with band energies, 3 runs (4 atoms, 675 k-points): from 16 s (bands at 146 k-points) to 18 s (bands at 320 k-points) on 4 vCPUs (Intel Xeon), summing to 52 s.", "BoltzTraP2, band interpolation and Boltzmann transport, 2 runs (4 atoms): 9 s (2 bands, 146 irreducible k-points) and 11 s (3 bands, 280 irreducible k-points) on 4 vCPUs (AMD EPYC).", "Together these used 4.8 vCPU-minutes."]}}